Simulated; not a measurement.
{"formula": "YPd4Al8", "space_group": "I4/mmm", "property": "orbital make-up of the electronic states", "method": {"name": "r²SCAN, with Löwdin's projections of the states", "program": "our DFT code", "known_error": "In our tests on 61 crystals, our DFT code and VASP agreed within 0.05 eV on a centre and 1 point on a share nine times in ten, but another choice of orbitals often changes a share by 10 to 60% of itself, and typically moves a centre by 0.1 eV, or by 0.3 for an early metal's d and 0.7 for a metal's p."}, "notes": ["Our DFT code projects the states on free atoms' orbitals, made orthogonal by Löwdin's method, and our own script averages over energy, so counts and shares are approximate.", "A shell's centre is the mean energy of the middle 80% of its filled states, over all its element's atoms, and its marks are the means around their 10% and 90% points. Its count includes its share of the bonds, so a formally empty shell has one too.", "Energies are from the Fermi level, and states are counted down to −12 eV, or −17 for Y 4d and Al 3p. A shell may have gaps between its marks, so its centre is a mean and needn't be a level. Weight in a distant band can pull a mark far out, and the centre too.", "Densities of states are of both spins, and are converged to about 5%, except beside narrow peaks and in dips. Those at the Fermi level are averaged over about 0.1 eV, so beside a steep edge they take in its tail.", "The rest of the states lies in shells that aren't named, such as most elements' outer s, or in no orbital, as between the atoms. Most metals' empty p shells aren't projected on, so their neighbours' counts and shares take in part of that weight.", "The d shell of Y is wide enough to take in part of the neighbours' states, so its weight in the filled states and at the Fermi level can be too high."], "values": {"filled_shells": {"Y 4d": {"electrons_per_atom": 2.3, "centre_eV": -2.53, "lower_mark_eV": -6.5, "upper_mark_eV": -0.4}, "Pd 4d": {"electrons_per_atom": 9.3, "centre_eV": -4.31, "lower_mark_eV": -6.1, "upper_mark_eV": -2.4}, "Al 3p": {"electrons_per_atom": 2.2, "centre_eV": -3.97, "lower_mark_eV": -8.0, "upper_mark_eV": -0.9}}, "states_at_the_fermi_level_per_eV_per_atom": 0.25, "mean_states_per_eV_per_atom_in_ranges_from_the_fermi_level": {"−1.5 to 0 eV": 0.34, "−0.3 to 0 eV": 0.23, "0 to 0.3 eV": 0.31, "0 to 1.5 eV": 0.27}, "shares_at_the_fermi_level_percent": {"Al 3p": 44, "Pd 4d": 21, "Y 4d": 19, "the rest": 17}, "states_at_the_fermi_level_per_eV_per_atom_of_its_element": {"Y 4d": 0.6, "Pd 4d": 0.17, "Al 3p": 0.18}}, "structure": {"cell": {"a": 8.79, "c": 5.393}, "sites": [["Y", "2a", 0, 0, 0], ["Pd", "8f", 0.25, 0.25, 0.25], ["Al", "8i", 0.3484, 0, 0], ["Al", "8j", 0.2789, 0.5, 0]], "relaxed_in": "r²SCAN", "starting_structure": "a calculated one from the Alexandria database"}, "ground_state": {"method": "r²SCAN", "program": "our DFT code", "energy_above_hull_meV_per_atom": 38, "magnetic_order": "none"}, "notes_on_the_results": {"notes": ["Within 1.5 eV of the Fermi level the density of states, per eV and atom and averaged over about 0.1 eV, is highest (0.47) at −1.05 eV. Within 1.5 eV of the Fermi level it is lowest (0.23) at −0.15 eV."]}, "run_times": {"this_property": ["Our DFT code, r²SCAN single point with density of states (13 atoms, 8×8×8 k-mesh, 14×14×14 k-mesh for the density of states): 29 s on 16 vCPUs (Intel Xeon)."]}}